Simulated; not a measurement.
{"formula": "C15H17AgN2O2S", "space_group": "P-1", "property": "spin–orbit splittings at the band edges", "method": {"name": "r²SCAN with spin–orbit coupling", "program": "dft", "known_error": "In our tests on 11 semiconductors with no atom heavier than tellurium, r²SCAN's split-off energies were typically 5% under the measured ones (in Carrier and Wei, arXiv:cond-mat/0403409), while its gaps are usually too narrow, and its spin splittings have had only one test against measurement (Sakano et al., arXiv:1205.3005)."}, "notes": ["The bands, and so the gap, were made self-consistent with spin–orbit coupling, with no atom moved.", "The crystal has an inversion, which with time reversal keeps every level twofold, so no band's spins are split.", "Coordinates of k are in the reciprocal axes of the conventional cell.", "The remaining notes are on the crystal's structure and ground state.", "r²SCAN+rVV10 puts Cu's and Ag's filled d levels too high, so such a compound's gap is typically 0.6 to 1.1 eV too narrow, and can close."], "values": {"r²SCAN_gap_without_the_coupling_eV": 3.01, "r²SCAN_gap_with_the_coupling_eV": 3.0, "valence_top_at": "Γ", "conduction_bottom_at": "zone-boundary point k = (0.5, 0, −0.5)", "valence_spin_splitting_meV": 0, "valence_spin_splitting_coefficient_α_eV_Å": 0, "conduction_spin_splitting_meV": 0, "conduction_spin_splitting_coefficient_α_eV_Å": 0}, "structure": {"cell": {"a": 7.856, "b": 8.093, "c": 12.259, "alpha": 96.24, "beta": 95.49, "gamma": 108.18}, "sites": [["Ag", "1a", 0, 0, 0], ["Ag", "1d", 0.5, 0, 0], ["C", "2i", 0.0127, 0.5767, 0.1649], ["C", "2i", 0.0387, 0.2002, 0.4218], ["C", "2i", 0.1272, 0.7358, 0.874], ["C", "2i", 0.135, 0.5709, 0.8299], ["C", "2i", 0.159, 0.3934, 0.0765], ["C", "2i", 0.1623, 0.5596, 0.1191], ["C", "2i", 0.1551, 0.809, 0.5775], ["C", "2i", 0.1921, 0.7107, 0.4872], ["C", "2i", 0.2965, 0.5512, 0.7814], ["C", "2i", 0.3001, 0.9067, 0.6601], ["C", "2i", 0.3586, -0.002, 0.2664], ["C", "2i", 0.3651, 0.7072, 0.4758], ["C", "2i", 0.4029, 0.5996, 0.3799], ["C", "2i", 0.4948, 0.1922, 0.4423], ["C", "2i", 0.4777, 0.9058, 0.6505], ["O", "2i", 0.0854, 0.0375, 0.7669], ["O", "2i", 0.4132, 0.1766, 0.8213], ["N", "2i", 0.0172, 0.25, 0.079], ["N", "2i", 0.2716, 0.8913, 0.8774], ["H", "2i", 0.0076, 0.7058, 0.1961], ["H", "2i", 0.0548, 0.0717, 0.4251], ["H", "2i", 0.0912, 0.2441, 0.347], ["H", "2i", 0.1216, 0.2916, 0.4934], ["H", "2i", 0.08, 0.6333, 0.4244], ["H", "2i", 0.2696, 0.3719, 0.0369], ["H", "2i", 0.2796, 0.6719, 0.1154], ["H", "2i", 0.2442, 0.0387, 0.2862], ["H", "2i", 0.2839, 0.5608, 0.6928], ["H", "2i", 0.3219, 0.8566, 0.2661], ["H", "2i", 0.2787, 0.5173, 0.328], ["H", "2i", 0.3101, 0.4234, 0.7912], ["H", "2i", 0.3585, 0.1915, 0.4502], ["H", "2i", 0.3806, 0.0214, 0.1817], ["H", "2i", 0.4202, 0.6552, 0.8199], ["H", "2i", 0.4869, 0.6833, 0.328], ["H", "2i", 0.5234, 0.4858, 0.5918], ["S", "2i", 0.2619, 0.0163, 0.7854]], "relaxed_in": "r²SCAN+rVV10", "starting_structure": "a measured one from the Crystallography Open Database"}, "ground_state": {"method": "r²SCAN+rVV10", "program": "dft", "energy_above_hull_meV_per_atom": 203, "magnetic_order": "none"}, "notes_on_the_results": {"notes": ["Without the coupling, neither edge is a threefold level that lies clear of the other bands, so no split-off energy is given.", "The remaining notes are on the crystal's structure and ground state.", "Its volume ends 7% smaller than in the measured structure from which it began. The calculation leaves out thermal and zero-point expansion."]}, "run_times": {"this_property": ["r²SCAN single point, 2 runs (76 atoms): 11 s (18 k-points) and 29 s (64 k-points) on 16 vCPUs (AMD EPYC).", "r²SCAN single point with band energies, 2 runs (76 atoms, 18 k-points): 28 s (bands at 38 k-points) and 34 s (bands at 64 k-points) on 16 vCPUs (AMD EPYC).", "r²SCAN+SOC single point with band energies (76 atoms, 18 k-points, with a search for the band edges over many further k-points): 48 s on 16 vCPUs (AMD EPYC).", "Together these used 40 vCPU-minutes."]}}